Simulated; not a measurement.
{"formula": "TiNi3Pt4", "space_group": "I4/mmm", "property": "magnetocrystalline anisotropy and orbital moments", "method": {"name": "r²SCAN with spin–orbit coupling, in the projected form, by second variation, summed by tetrahedra", "program": "dft", "known_error": "On 20 ferromagnetic metals in our tests, given their measured structures and orders, it had the measured easy direction for 16 and the anisotropy constant within a factor of two for 10, but another order can reverse its sign. r²SCAN has no unique form for spins that can tilt. On 60 random magnets with small cells, in the DFT code but with smearing, older PAW data and coarser k-meshes, the spin–orbit part in its multicollinear form, which we trust less, differed from the projected form's by a median of 21%, and had the other sign for 6. In the projected form, second variation came within 10% of self-consistent runs for 56 of the 58 of those that had both."}, "notes": ["With so heavy an element, second variation can be a third off a self-consistent result.", "The anisotropy is for 0 K, and includes the dipolar energy. We haven't tested the orbital moments against measurements.", "An element's sites are numbered as they come in the structure.", "The remaining notes are on the crystal's structure and ground state.", "r²SCAN can give a metal moments that are too large, or that the real one lacks, and can choose the wrong order."], "values": {"anisotropy_constant_MJ_per_m3": -4.53, "anisotropy_energy_meV_per_magnetic_atom": -1.0, "easy_plane_at_right_angles_to": "c", "direction_is_clear_of_the_k_point_error": true, "field_that_turns_it_out_of_the_plane_T": 36, "spin_magnetisation_T": 0.32, "orbital_moments_μB": {"spins along c": {"Ti": -0.023, "Ni1": 0.009, "Ni2": 0.062, "Pt": 0.045}, "spins along a": {"Ti": -0.012, "Ni1": -0.007, "Ni2": 0.042, "Pt": 0.049}}}, "structure": {"cell": {"a": 3.848, "c": 14.64}, "sites": [["Ti", "2a", 0, 0, 0], ["Ni", "2b", 0, 0, 0.5], ["Ni", "4e", 0, 0, 0.253], ["Pt", "8g", 0, 0.5, 0.1257]], "relaxed_in": "r²SCAN", "starting_structure": "a calculated one from the Alexandria database"}, "ground_state": {"method": "r²SCAN", "program": "dft", "energy_above_hull_meV_per_atom": 30, "magnetic_order": "ferromagnetic"}, "notes_on_the_results": {"notes": ["Spin–orbit coupling is added to the collinear state by second variation. In r²SCAN the spin moments within atomic spheres are Ti −0.09, Ni1 0.65, Ni2 0.93, Pt 0.19 μB.", "The spins lie in the plane at right angles to c. Along c they cost 1.02 meV per magnetic atom more, so K = −4.53 MJ/m³, to within about 0.16 from the k-points and how they are summed.", "In meV per magnetic atom, the energy along a less that along c is made of −1.05 from spin–orbit coupling in second variation with smearing, +0.03 from removing the smearing and +0.00 from the dipolar fields between the atoms (without a sample's shape). Half the change in each element's spin–orbit energy is Ti +0.01, Ni +0.27, Pt −1.30. That splits what two elements cause together equally between them, and would add up to the first part if second order were exact.", "Orbital moments are means over a site's atoms, projected on orthogonalised (Löwdin) atomic orbitals, in second variation, and positive where parallel to the atom's spin.", "As a magnet it has no easy axis, and so no magnetic hardness.", "The dipolar part is summed over the spin density of the run without spin–orbit coupling. It leaves out each atom's field on itself, taking an atom to be all the points that lie nearest to it.", "In its projected form, r²SCAN sees the spin density only along the direction that is being tested, so a tilt of the spins away from that direction has no exchange field.", "By the DFT code's own check, the state without spin–orbit coupling may be unstable. No lower one was sought, and it could have another anisotropy.", "The finest k-mesh has 4,096 points. The directions' energies are summed on it by tetrahedra, which have no smearing but converge more slowly with the k-mesh. The density, the spin and orbital moments and the elements' shares have a Gaussian smearing of 0.1 eV. The PAW data and the cutoff, of 627 eV, are the defaults of the DFT code."]}, "run_times": {"this_property": ["r²SCAN single point (8 atoms, 512 k-points, spin-polarised): 32 s on 4 vCPUs (Intel Xeon).", "NumPy and SciPy, dipolar sum over the spin density: 4 s on 4 vCPUs (Intel Xeon).", "r²SCAN single point with force-theorem magnetic anisotropy, continued from the converged state, 2 runs (8 atoms, 512 k-points, spin-polarised): 68 s and 4.0 min (4,096-point k-mesh for the non-self-consistent bands) on 4 vCPUs (Intel Xeon).", "Together these used 23 vCPU-minutes."]}}